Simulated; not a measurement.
{"formula": "Sr2Sb2O2Se3", "space_group": "C2/m", "property": "Seebeck coefficient against doping and temperature", "of": {"carriers": "electrons"}, "method": {"name": "Boltzmann equation at a constant relaxation time, on HSE06's bands with spin–orbit coupling, as our own script fitted them to its levels and r²SCAN's", "program": "The DFT code and BoltzTraP2 26.3.1", "known_error": "In our tests on 16 doped crystals with gaps under 1 eV in r²SCAN, it missed 66 measured coefficients by 20 μV/K in the median, and nine in ten by under 70."}, "notes": ["BoltzTraP2 interpolated the bands from 519 k-points that symmetry leaves distinct, and misses further points near the edges by about 1 meV.", "Each mass is that of one parabolic band with as many electrons and the same conductivity or Seebeck coefficient.", "While one sign of carrier conducts, the coefficient depends on how the relaxation time changes with energy, and not on its length. The second set of values has scattering in proportion to the density of states, which in doped crystals missed measurements by more, nearly always falling short, and sometimes had the wrong sign.", "The highest power factor is sought among the dopings of 10¹⁷ to 10²¹ per cm³ that give the coefficient the carriers' own sign, and leave the Fermi level within 0.5 eV of the gap.", "Doping only moves the Fermi level in the static crystal's bands, which is crude at 10²¹ per cm³. Phonon drag and polarons are left out, and whether the crystal can be so doped or so heated isn't calculated.", "The remaining notes are on the crystal's structure and ground state.", "A measured crystal that otherwise matches it is reported with a distortion to a lower symmetry, which the calculated one lacks."], "caution": "Some of these results are doubtful; see the notes after them.", "values": {"net_doping_per_cm3": [1e+18, 1e+19, 1e+20, 1e+21], "seebeck_coefficient_microvolt_per_K": {"300 K": [-470, -280, -126, -35], "600 K": [-587, -391, -207, -72], "900 K": [-643, -453, -262, -103]}, "seebeck_coefficient_with_scattering_by_density_of_states_microvolt_per_K": {"300 K": [-380, -193, -69, -1], "600 K": [-496, -301, -129, -15], "900 K": [-547, -365, -179, -37]}, "seebeck_coefficient_by_axis_microvolt_per_K": {"best conducting": {"300 K": [-474, -283, -126, -29], "600 K": [-584, -387, -202, -59], "900 K": [-638, -444, -251, -88]}, "second": {"300 K": [-465, -276, -127, -47], "600 K": [-597, -401, -221, -96], "900 K": [-657, -476, -286, -130]}, "third": {"300 K": [-421, -230, -100, -56], "600 K": [-578, -384, -224, -103], "900 K": [-637, -478, -295, -137]}}, "conductivity_over_relaxation_time_1e18_per_ohm_m_s": {"300 K": [0.085, 0.85, 8.1, 57], "600 K": [0.077, 0.76, 7.3, 53], "900 K": [0.067, 0.66, 6.4, 49]}, "conductivity_over_relaxation_time_by_axis_1e18_per_ohm_m_s": {"best conducting": {"300 K": [0.19, 1.9, 18, 120], "600 K": [0.17, 1.7, 16, 110], "900 K": [0.14, 1.4, 14, 95]}, "second": {"300 K": [0.063, 0.62, 5.7, 51], "600 K": [0.057, 0.57, 5.5, 50], "900 K": [0.054, 0.53, 5.3, 48]}, "third": {"300 K": [0.0047, 0.043, 0.25, 3.0], "600 K": [0.0031, 0.031, 0.27, 2.8], "900 K": [0.0029, 0.028, 0.27, 2.7]}}, "undoped_seebeck_coefficient_microvolt_per_K": {"600 K": -56, "900 K": 0}, "undoped_seebeck_coefficient_with_scattering_by_density_of_states_microvolt_per_K": {"600 K": 353, "900 K": 290}, "undoped_seebeck_coefficient_by_axis_microvolt_per_K": {"best conducting": {"600 K": -551, "900 K": -316}, "second": {"600 K": 450, "900 K": 310}, "third": {"600 K": 772, "900 K": 555}}, "undoped_conductivity_over_relaxation_time_1e18_per_ohm_m_s": {"600 K": 0.00011, "900 K": 0.0087}, "undoped_conductivity_over_relaxation_time_by_axis_1e18_per_ohm_m_s": {"best conducting": {"600 K": 0.00018, "900 K": 0.013}, "second": {"600 K": 0.00015, "900 K": 0.011}, "third": {"600 K": 1.6e-05, "900 K": 0.0012}}, "undoped_carriers_of_each_sign_per_cm3": {"600 K": 760000000000000.0, "900 K": 6.3e+16}, "fermi_level_above_the_conduction_band_bottom_eV": {"300 K": [-0.07, 0.0, 0.09, 0.29], "600 K": [-0.21, -0.09, 0.05, 0.28], "900 K": [-0.38, -0.2, -0.01, 0.25]}, "conductivity_mass_in_electron_masses": {"300 K": [0.33, 0.33, 0.35, 0.49], "600 K": [0.37, 0.37, 0.39, 0.53], "900 K": [0.42, 0.43, 0.44, 0.58]}, "seebeck_mass_in_electron_masses": {"300 K": [0.84, 0.87, 1.0, 1.2], "600 K": [1.0, 1.0, 1.1, 1.2], "900 K": [1.1, 1.1, 1.2, 1.2]}, "highest_power_factor_over_relaxation_time_1e10_W_per_m_K2_s": {"300 K": 13, "600 K": 36, "900 K": 58}, "doping_at_that_power_factor_per_cm3": {"300 K": 1e+20, "600 K": 3e+20, "900 K": 4e+20}, "seebeck_coefficient_at_that_power_factor_microvolt_per_K": {"300 K": -120, "600 K": -137, "900 K": -154}, "gap_of_these_bands_eV": 1.12}, "structure": {"cell": {"a": 13.393, "b": 4.036, "c": 9.559, "beta": 123.41}, "sites": [["Sr", "4i", 0.1022, 0, 0.3938], ["Sb", "4i", 0.3082, 0, 0.8553], ["O", "4i", 0.3137, 0, 0.6547], ["Se", "2a", 0, 0, 0], ["Se", "4i", 0.3686, 0, 0.2966]], "relaxed_in": "r²SCAN", "starting_structure": "a measured one from the Crystallography Open Database"}, "ground_state": {"method": "r²SCAN", "program": "dft", "energy_above_hull_meV_per_atom": 0, "magnetic_order": "none"}, "notes_on_the_results": {"notes": ["The bands are r²SCAN's, corrected by a fit to HSE06's own levels at 41 k-points. Near the edges the fit misses a point that is left out of it by about 2 meV, on average.", "The bands have a gap of 1.12 eV, against a gap of 0.88 eV in r²SCAN with spin–orbit coupling.", "Within 0.3 eV of their bottom, the conduction bands have minima at Γ (one valley) and at a point near k = (0.99, 0.32, 0.01) (2 valleys, 0.15 eV higher). Here k is in the reciprocal axes of the conventional cell. Valleys with a barrier of under 15 meV between them count as one.", "At 900 K and light doping, the undoped crystal's own electrons and holes shrink the second set's values, which then hang on the gap.", "The undoped values hang on the gap, and the coefficient above all on the assumption that electrons and holes have the same relaxation time. At 600 K the two sets disagree even in its sign, so the bands alone don't settle it. At 600 and 900 K they hold only for a perfect crystal, since a real one's defects can outnumber so few carriers. At 600 K the coefficient can be tens of μV/K off, since the sums count no state over 18 kT from the Fermi level. At 300 K the gap is too wide for the sums to give them.", "The values without an axis are for grains of all orientations side by side. In so low a symmetry the axes are the conductivity's principal ones, which are found anew at each doping and temperature. It can conduct under 5% as well along the third as it does at best, so the coefficient there is of little use, and a few carriers of the other sign can set it.", "The remaining notes are on the crystal's structure and ground state.", "The crystal's relaxation began in space group P2_1/c with 18 atoms in the primitive cell, and ended within 0.03 Å of the higher symmetry of space group C2/m.", "Without spin–orbit coupling, a narrow gap in r²SCAN of a compound of Sb, Te, Hg or Tl can be too wide as well as too narrow."]}, "run_times": {"this_property": ["r²SCAN+SOC single point with band energies, 8 runs (9 atoms, 108 k-points): from 11 s (bands at 4 k-points) to 38 s (bands at 129 k-points) on 16 vCPUs (AMD EPYC), summing to 3.4 min.", "Gaussian-process model of a hybrid's correction to the bands, 3 runs: 1 to 2 s each on 4 vCPUs (AMD EPYC), summing to 5 s.", "HSE06+SOC single point with band energies, 2 runs (9 atoms, 24 k-points, light settings): 79 s (bands at 12 k-points) and 93 s (bands at 18 k-points) on 16 vCPUs (AMD EPYC).", "BoltzTraP2, band interpolation and Boltzmann transport (9 atoms, 4 bands, 519 irreducible k-points): 6 s on 4 vCPUs (AMD EPYC).", "BoltzTraP2, band interpolation and search for valleys (9 atoms, 4 bands, 519 irreducible k-points): 5 s on 4 vCPUs (AMD EPYC).", "Together these used 1.7 vCPU-hours."]}}